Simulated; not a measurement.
{"formula": "Cs2C3HO3N3·2H2O", "space_group": "Imm2", "property": "spin–orbit splittings at the band edges", "method": {"name": "r²SCAN with spin–orbit coupling", "program": "dft", "known_error": "In our tests on 11 semiconductors with no atom heavier than tellurium, r²SCAN's split-off energies were typically 5% under the measured ones (in Carrier and Wei, arXiv:cond-mat/0403409), while its gaps are usually too narrow, and its spin splittings have had only one test against measurement (Sakano et al., arXiv:1205.3005)."}, "notes": ["The bands, and so the gap, were made self-consistent with spin–orbit coupling, with no atom moved.", "Coordinates of k are in the reciprocal axes of the conventional cell.", "The remaining notes are on the crystal's structure and ground state.", "The gap in r²SCAN is typically 20 to 30% too narrow, by our tests."], "values": {"r²SCAN_gap_without_the_coupling_eV": 5.05, "r²SCAN_gap_with_the_coupling_eV": 5.04, "valence_top_at": "near k = (0, 0.17, 0.5)", "conduction_bottom_at": "near k = (0.49, 0.18, 0.5)", "valence_spin_splitting_meV": 0, "conduction_spin_splitting_meV": 0, "conduction_spin_splitting_coefficient_α_eV_Å": "under 0.05"}, "structure": {"cell": {"a": 4.054, "b": 17.995, "c": 6.668}, "sites": [["Cs", "4d", 0, 0.3537, 0], ["C", "2a", 0, 0, 0.2811], ["C", "4d", 0, 0.0669, 0.9854], ["O", "2a", 0, 0, 0.4706], ["O", "4d", 0, 0.1258, 0.8815], ["O", "4d", 0, 0.2836, 0.531], ["N", "2a", 0, 0, 0.885], ["N", "4d", 0, 0.0671, 0.185], ["H", "2a", 0, 0, 0.7316], ["H", "8e", 0.189, 0.3138, 0.4902]], "relaxed_in": "r²SCAN", "starting_structure": "a calculated one from the Open Quantum Materials Database"}, "ground_state": {"method": "r²SCAN", "program": "dft", "energy_above_hull_meV_per_atom": 3, "magnetic_order": "none"}, "notes_on_the_results": {"notes": ["Without the coupling, neither edge is a threefold level that lies clear of the other bands, so no split-off energy is given.", "Spins at the valence edge: the band's two branches lie within 1 meV of each other. The edge lies 0.116 Å⁻¹ from the zone-boundary point k = (0, 0.5, 0.5), where time reversal makes them meet, and 1.2 meV higher than the band there. That is more than the splitting, so the edge has been moved by something else, and no linear coefficient describes it.", "Spins at the conduction edge: the band's two branches lie within 1 meV of each other. Near the zone-boundary point k = (0.5, 0, 0.5) they have no splitting that is linear in k, or one with a coefficient under 0.05 eV Å. The fit gives about 0.007, which is too small to be resolved here."]}, "run_times": {"this_property": ["r²SCAN+SOC single point with band energies (18 atoms, 40 k-points, with a search for the band edges over many further k-points): 30 s on 16 vCPUs (AMD EPYC)."]}}